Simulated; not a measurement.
{"formula": "Hf2TaCo2", "space_group": "Immm", "property": "plasma frequency and Fermi velocity", "method": {"name": "r²SCAN", "program": "The DFT code and BoltzTraP2 26.3.1", "known_error": "In our tests on 28 metals, its plasma frequencies missed the measured ones by 13% in the median and were mostly too high, most of all in the magnets Fe and FeSn, at 1.7 and 2.6 times the measured."}, "notes": ["BoltzTraP2 interpolated the bands from 1024 irreducible k-points. The sums over the Fermi surface are at 300 K, without spin–orbit coupling. The plasma frequency is Drude's, unscreened. All electrons are taken to have one mean free path λ, which isn't calculated. Correlations that make electrons heavier are left out.", "The remaining notes are on the crystal's structure and ground state.", "r²SCAN puts the magnetic metals Cr, Fe and Co too low in energy beside many of their compounds, so one that has been made can seem unstable, most of all where that element is among its competing phases."], "structure": {"cell": {"a": 3.847, "b": 5.275, "c": 8.105}, "sites": [["Hf", "4i", 0, 0, 0.2982], ["Ta", "2b", 0, 0.5, 0.5], ["Co", "4g", 0, 0.272, 0]], "relaxed_in": "r²SCAN", "starting_structure": "a calculated one from the Alexandria database"}, "values": {"plasma_frequency_eV": 3.82, "rms_fermi_velocity_1e5_m_per_s": 3.22, "resistivity_times_mean_free_path_1e-16_ohm_m2": 11.6, "lowest_plasma_frequency_eV": 3.73, "highest_plasma_frequency_eV": 3.99, "resistivity_times_mean_free_path_along_best_axis_1e-16_ohm_m2": 11.0, "resistivity_times_mean_free_path_along_worst_axis_1e-16_ohm_m2": 12.3}, "ground_state": {"method": "r²SCAN", "program": "dft", "energy_above_hull_meV_per_atom": 152, "magnetic_order": "none"}, "notes_on_the_results": {"notes": ["The plasma frequency is 3.99 eV along a, 3.75 along c and 3.73 along b, with a root mean square of 3.82. On their own k-mesh, these sums have 0.89 states per eV and atom at the Fermi level.", "The resistivity times λ is 11.0 × 10⁻¹⁶ Ω m² along a, 11.7 along c and 12.3 along b, with a harmonic mean of 11.6."]}, "run_times": {"this_property": ["r²SCAN single point with band energies, 4 runs (5 atoms, 576 k-points): from 15 s (bands at 152 k-points) to 30 s (bands at 320 k-points) on 4 vCPUs (AMD EPYC), summing to 89 s.", "r²SCAN single point with band energies (5 atoms, 576 k-points, bands at 1,024 k-points): 15 s on 16 vCPUs (AMD EPYC).", "BoltzTraP2, band interpolation and Boltzmann transport, 3 runs (5 atoms, 6 bands): from 4 s (152 irreducible k-points) to 6 s (1,024 irreducible k-points) on 4 vCPUs (AMD EPYC), summing to 15 s.", "Together these used 11 vCPU-minutes."]}}